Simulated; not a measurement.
{"formula": "Cu2V2O7", "space_group": "C2/c", "property": "altermagnetism and spin splitting", "method": {"name": "r²SCAN+U (U = 3 eV on Cu and 1 eV on V)", "program": "dft", "known_error": "Its classing of a given order agreed with a second analysis for all 137 antiferromagnets in our tests, so it is as sure as the calculated order and structure."}, "notes": ["The remaining notes are on the crystal's structure and ground state.", "In our tests on ten oxides and oxychlorides of divalent Cu, the gap in r²SCAN with a U missed measured ones by 0.4 eV on average, and was from 1.0 too narrow to 0.4 too wide.", "r²SCAN+U can choose the wrong magnetic order, or give one to a crystal that really has none."], "caution": "The crystal's structure or ground state is in some doubt; see the notes after the results.", "values": {"is_altermagnet": false, "largest_spin_moment_within_a_sphere_μB": 0.72, "best_other_order_less_best_altermagnet_meV_per_magnetic_atom": -3.9}, "measured": ["Measured on Cu2V2O7 (Fdd2): ordered moment 0.84 μB (for Cu, 5 K, neutron powder diffraction).", "Measured on Cu2V2O7 (Fdd2): ordered moment 0.93 μB (for Cu, neutron diffraction)."], "structure": {"cell": {"a": 7.72, "b": 8.008, "c": 10.109, "beta": 109.93}, "sites": [["Cu", "8f", 0.1874, 0.0727, 0.485], ["V", "8f", 0.2238, 0.2785, 0.7869], ["O", "4e", 0, 0.636, 0.25], ["O", "8f", 0.123, 0.089, 0.1031], ["O", "8f", 0.2674, 0.4038, 0.1346], ["O", "8f", 0.2358, 0.2514, 0.3712]], "relaxed_in": "r²SCAN+U (U = 3 eV on Cu and 1 eV on V)", "starting_structure": "a calculated one from the Materials Project"}, "ground_state": {"method": "r²SCAN+U", "program": "dft", "energy_above_hull_meV_per_atom": 0, "magnetic_order": "antiferromagnetic"}, "notes_on_the_results": {"notes": ["In the calculated order, spins are opposed in all of the Cu–Cu pairs at 2.98 Å and in all at 3.23 Å. The real crystal's pattern can be another.", "It isn't an altermagnet, since an inversion takes one spin's atoms to the other's, which makes the two spins' bands the same at every k-point. Of the orders that were searched, the best altermagnet lies 3.9 meV per Cu higher. That compares the best order of each sort on the structure and k-points of the search's rougher runs, and so leaves out what each gains by relaxing.", "The remaining notes are on the crystal's structure and ground state.", "The crystal's relaxation moved far from the starting structure."]}}